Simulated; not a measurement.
{"material": "amorphous SiO₂/largely crystalline HfO₂ with an oxide layer of 50% Sn and 50% Ti, at 10.9×10¹⁴ cations/cm²", "family": "thinner and thicker dipole layers between amorphous silica and largely crystalline hafnia", "design": {"dopant": "Ti", "codopant": "Sn", "share": 50, "cations": 12}, "added_cations_1e14_per_cm2": {"Sn": 5.44, "Ti": 5.44}, "method": "Learned potentials made this structure. NEP89 quenched the two films, and PET-MAD relaxed them, and then, with every mass set to 25 u, melted the middle of the stack at 5000 K, held it at 3200 K for 4.5 ps, cooled it to 1400 K in 9 ps and then to 100 K, and relaxed it. r²SCAN at 500 eV (PAW, Γ point, dipole correction) then relaxed it for up to 12 steps, towards 0.12 eV/Å. Atoms tagged 0 stayed where the potentials put them, and those tagged 2 moved as one body. The undoped stacks' and crystalline oxides' values were calculated beforehand in the DFT code, with the same PAW files. A threshold shift is the vacuum step of a blank, which is the same stack with a layer of HfO₂, less this stack's. The blank's layer has as many cations as this one. What HSE06 adds to the blank is taken from a blank with eight. No cell was tested for whether bonds still join the silica to the hafnia.", "check_against_measurements": "At this dose the method failed its check. With La, Al and Y, mean shifts from the blank were 0.37 V off, where predicting no shift gives 0.29, though the three came out in the measured order. From the stack with no layer, which wasn't the check's zero, they were 0.20 V off. The measured values were interpolated or scaled from other doses, and the other elements and quantities are unchecked at this one. No measured shift was compared for Sn. Measured with Ti alone, in other stacks: about +0.25 V for 1 nm of its oxide (Maeng et al., Applied Physics Letters 96, 082905, 2010).", "limits": "There is no silicon channel, gate metal or fixed charge, and the layer was put at the interface by hand. The potentials have no explicit long-range electrostatics. PET-MAD's energies favour large dipoles more than r²SCAN's do, so it probably exaggerates differences between layers. The slab's free faces can set its gap. The melt's height is fixed by an assumed volume for each oxide, which the added thickness mostly repeats.", "note": "This is one small glass. Its step scatters from glass to glass by 0.6 to 1.2 V, depending on the layer, so only the mean of many is a prediction. A state's shares are as the DFT code divides it among the atoms, and another division would give other shares.", "zero_of_the_shifts": "The blank only adds HfO₂ to HfO₂, which should shift nothing, yet its vacuum step lies 0.41 ± 0.05 V from that of the stack with no layer, for an unknown cause. So the zero of these shifts is unsure by about that much, and those from the blank were mostly more negative than the measured ones. This layer's mean shift is negative from the blank and positive from the stack with no layer, so the calculation doesn't show which way it moves a threshold.", "threshold_shift_of_all_cells_V": {"mean": -0.137, "standard_error": 0.065, "cells": 120, "mean_from_the_stack_with_no_layer": 0.294}, "r2SCAN": {"vacuum_step_hafnia_less_silica_eV": -1.218, "slab_gap_eV": 2.55, "highest_filled_state_shares": {"O": 0.96, "Si": 0.0, "Hf": 0.02, "Sn": 0.02, "Ti": 0.0}, "lowest_empty_state_shares": {"O": 0.2, "Si": 0.0, "Hf": 0.02, "Sn": 0.04, "Ti": 0.73}, "threshold_shift_V": -0.135, "largest_force_left_eV_per_angstrom": 0.089, "dopants": {"Sn": {"effective_coordination_number": 5.16, "oxygen_bond_angstrom": 2.034, "share_of_its_oxygens_on_Si": 0.37, "share_of_its_oxygens_on_Hf": 0.37}, "Ti": {"effective_coordination_number": 4.51, "oxygen_bond_angstrom": 1.891, "share_of_its_oxygens_on_Si": 0.24, "share_of_its_oxygens_on_Hf": 0.38}}, "Si_O_Si_bridges": 41, "oxygens_on_one_Si": 14, "O_O_bonds": 0}, "structure_from_the_learned_potentials": {"cell_angstrom": [10.5, 10.5, 31.0], "elements": "O O O O Si Si O Si Si Si Si O O Si O O O O Si O O O Si O O O Si Si O Si Si Si Si O O O O Si O O O Si O Si O O O O Si O O O O O O Si Si O Si O O O O O Si O O O O Si O O Hf O O O O O O O O O O O O O O Hf O Hf O Hf O O Hf O O O O O Hf Hf O Hf O O O O O Hf O Hf Hf Hf O Hf O Hf O Hf O O O O O O Hf Hf Hf O Hf O O O Hf Hf Hf O O O O Hf Hf O O O O Sn O Ti O O O Sn O O O Ti O Sn O O Sn O Ti O Ti O O O O O Sn O Ti Sn O Ti O O", "tags": "111001101011111101001001001001000101011101111011100000110100111010100101112111121122211222112212121121212222222112221212121211122212112121121112111111111111111111111111111111111111", "positions_angstrom": [[2.626, 5.062, 11.647], [9.813, 8.952, 12.416], [0.979, 6.724, 10.598], [1.158, 9.436, 7.564], [10.282, 9.322, 8.37], [3.958, 3.189, 14.148], [2.48, 0.275, 10.689], [3.871, 9.848, 6.878], [1.626, 4.017, 12.339], [7.702, 5.45, 6.83], [3.827, 0.184, 9.783], [3.544, 7.05, 10.306], [8.995, 6.856, 11.08], [9.741, 8.603, 14.017], [6.304, 10.452, 12.85], [0.299, 0.964, 13.342], [6.388, 6.367, 6.63], [8.684, 9.786, 14.549], [8.786, 3.986, 9.223], [4.925, 8.612, 6.708], [10.08, 4.717, 9.831], [4.45, 1.598, 9.2], [5.206, 7.167, 7.391], [1.279, 2.86, 11.328], [5.641, 7.363, 8.956], [8.546, 9.056, 5.79], [5.885, 0.865, 14.127], [4.771, 2.083, 7.686], [7.656, 3.997, 6.095], [2.367, 5.966, 10.329], [1.164, 9.407, 5.952], [3.706, 4.853, 8.286], [9.131, 0.048, 6.193], [4.833, 4.945, 9.48], [3.899, 6.18, 7.351], [8.037, 3.338, 10.485], [9.299, 10.493, 7.823], [6.041, 5.504, 13.112], [7.048, 0.965, 10.499], [2.967, 0.869, 20.23], [9.624, 7.906, 7.91], [9.08, 8.501, 11.059], [0.69, 9.022, 14.569], [8.326, 1.823, 10.959], [4.98, 9.911, 10.637], [0.422, 7.996, 5.544], [9.722, 1.219, 10.39], [5.672, 6.234, 11.656], [5.059, 6.427, 10.177], [3.931, 3.467, 7.455], [6.352, 2.299, 7.554], [4.395, 0.877, 6.643], [0.125, 0.099, 5.487], [2.744, 9.601, 5.693], [6.253, 6.558, 14.308], [1.391, 9.678, 15.905], [9.46, 7.758, 6.274], [7.539, 8.989, 10.984], [7.792, 2.586, 6.901], [8.871, 6.288, 6.054], [4.901, 4.389, 13.583], [0.662, 4.541, 19.614], [8.047, 7.904, 16.476], [8.246, 1.367, 5.911], [6.442, 10.178, 11.266], [8.867, 2.793, 8.112], [5.737, 10.301, 15.391], [2.251, 5.004, 8.985], [7.91, 5.144, 8.435], [10.216, 5.814, 11.001], [3.472, 9.816, 8.466], [10.149, 9.17, 9.984], [2.114, 2.676, 19.982], [3.197, 7.694, 19.957], [1.499, 9.557, 25.511], [5.776, 4.089, 19.592], [9.126, 3.086, 17.597], [8.392, 4.312, 20.019], [6.008, 7.817, 19.809], [6.742, 6.058, 25.513], [3.272, 9.484, 21.826], [5.078, 4.914, 16.824], [1.814, 7.806, 23.694], [9.557, 9.561, 25.461], [9.553, 6.066, 25.468], [2.957, 9.473, 15.592], [0.489, 6.067, 21.666], [5.594, 0.809, 25.082], [4.344, 4.316, 23.5], [8.186, 6.062, 23.991], [8.473, 6.125, 21.83], [4.641, 7.824, 21.386], [4.344, 0.809, 23.496], [7.069, 4.311, 23.698], [7.192, 6.077, 20.006], [7.068, 0.81, 23.697], [3.197, 6.038, 21.904], [4.3, 6.069, 25.459], [6.478, 2.605, 17.403], [9.458, 3.175, 14.676], [5.598, 4.31, 25.085], [4.608, 0.781, 21.42], [7.068, 7.81, 23.7], [4.552, 4.319, 21.419], [1.817, 0.809, 23.693], [9.596, 0.81, 23.507], [9.556, 2.56, 25.462], [6.742, 9.56, 25.513], [1.814, 4.312, 23.688], [2.932, 9.558, 23.977], [4.301, 9.561, 25.45], [9.903, 0.714, 21.326], [1.952, 6.128, 20.288], [0.351, 0.808, 25.088], [9.595, 4.312, 23.508], [5.593, 7.81, 25.086], [7.322, 5.99, 18.093], [0.352, 4.309, 25.089], [0.638, 7.734, 19.644], [0.349, 7.807, 25.092], [0.352, 0.176, 19.486], [1.498, 6.055, 25.512], [0.582, 9.503, 21.62], [1.498, 2.562, 25.505], [3.361, 2.576, 18.174], [3.183, 2.721, 21.839], [7.157, 2.626, 20.28], [2.934, 6.06, 23.98], [8.184, 9.56, 23.99], [4.301, 2.561, 25.45], [9.823, 4.308, 21.4], [6.742, 2.56, 25.509], [5.717, 5.981, 21.49], [8.738, 1.393, 19.65], [8.186, 2.56, 23.988], [9.845, 7.834, 21.384], [2.933, 2.562, 23.975], [5.726, 2.625, 21.724], [8.468, 2.528, 21.891], [9.596, 7.807, 23.507], [8.564, 7.72, 19.763], [9.614, 7.809, 17.912], [7.035, 9.53, 19.793], [4.343, 7.808, 23.498], [3.173, 4.484, 19.884], [1.179, 0.825, 16.147], [1.287, 3.936, 16.488], [4.366, 9.292, 16.966], [8.688, 9.812, 18.197], [4.972, 3.588, 17.861], [4.93, 7.498, 16.688], [0.476, 2.519, 21.265], [0.506, 8.927, 17.067], [7.56, 9.866, 16.372], [2.949, 9.766, 18.225], [6.152, 9.789, 17.871], [3.715, 2.852, 15.721], [9.783, 1.069, 18.16], [7.083, 1.845, 14.706], [0.841, 0.969, 11.456], [5.752, 9.568, 21.515], [0.118, 4.966, 12.455], [8.938, 5.075, 14.076], [8.771, 1.072, 16.362], [9.222, 1.386, 14.121], [8.48, 9.648, 21.573], [0.052, 4.238, 17.81], [9.432, 7.008, 14.194], [6.108, 0.908, 19.929], [0.858, 2.284, 18.323], [10.172, 5.95, 17.455], [8.438, 1.751, 12.564], [2.027, 9.489, 19.974], [7.778, 4.757, 15.725], [7.829, 2.908, 16.229], [6.491, 6.394, 16.332], [4.618, 1.767, 13.637], [2.147, 2.369, 16.722], [7.485, 4.784, 12.811], [2.398, 3.469, 13.64]]}, "structure_after_r2SCAN": {"cell_angstrom": [10.5, 10.5, 31.0], "elements": "O O O O Si Si O Si Si Si Si O O Si O O O O Si O O O Si O O O Si Si O Si Si Si Si O O O O Si O O O Si O Si O O O O Si O O O O O O Si Si O Si O O O O O Si O O O O Si O O Hf O O O O O O O O O O O O O O Hf O Hf O Hf O O Hf O O O O O Hf Hf O Hf O O O O O Hf O Hf Hf Hf O Hf O Hf O Hf O O O O O O Hf Hf Hf O Hf O O O Hf Hf Hf O O O O Hf Hf O O O O Sn O Ti O O O Sn O O O Ti O Sn O O Sn O Ti O Ti O O O O O Sn O Ti Sn O Ti O O", "tags": "111001101011111101001001001001000101011101111011100000110100111010100101112111121122211222112212121121212222222112221212121211122212112121121112111111111111111111111111111111111111", "positions_angstrom": [[2.644, 5.209, 11.634], [9.87, 9.117, 12.402], [0.964, 6.786, 10.486], [1.158, 9.436, 7.564], [10.282, 9.322, 8.37], [4.022, 3.396, 14.135], [2.502, 0.311, 10.69], [3.871, 9.848, 6.878], [1.676, 4.149, 12.333], [7.702, 5.45, 6.83], [3.844, 0.186, 9.782], [3.537, 7.114, 10.239], [9.034, 6.936, 11.135], [9.859, 8.83, 14.011], [6.329, 10.648, 12.826], [0.42, 1.186, 13.352], [6.388, 6.367, 6.63], [8.811, 10.022, 14.543], [8.786, 3.986, 9.223], [4.925, 8.612, 6.708], [10.063, 4.747, 9.833], [4.45, 1.598, 9.2], [5.206, 7.167, 7.391], [1.396, 2.979, 11.311], [5.641, 7.363, 8.956], [8.546, 9.056, 5.79], [5.963, 1.113, 14.078], [4.771, 2.083, 7.686], [7.656, 3.997, 6.095], [2.362, 6.036, 10.276], [1.164, 9.407, 5.952], [3.706, 4.853, 8.286], [9.131, 0.048, 6.193], [4.816, 4.969, 9.498], [3.899, 6.18, 7.351], [8.033, 3.361, 10.487], [9.299, 10.493, 7.823], [6.103, 5.698, 13.101], [7.15, 0.962, 10.446], [3.053, 1.309, 20.192], [9.624, 7.906, 7.91], [9.101, 8.579, 11.095], [0.815, 9.292, 14.514], [8.391, 1.854, 10.939], [5.019, 9.949, 10.64], [0.422, 7.996, 5.544], [9.82, 1.34, 10.357], [5.679, 6.357, 11.64], [5.042, 6.464, 10.172], [3.931, 3.467, 7.455], [6.352, 2.299, 7.554], [4.395, 0.877, 6.643], [0.125, 0.099, 5.487], [2.744, 9.601, 5.693], [6.326, 6.794, 14.262], [1.52, 10.002, 15.826], [9.46, 7.758, 6.274], [7.544, 9.018, 11.078], [7.792, 2.586, 6.901], [8.871, 6.288, 6.054], [4.977, 4.59, 13.592], [0.764, 4.948, 19.544], [8.142, 8.214, 16.473], [8.246, 1.367, 5.911], [6.477, 10.245, 11.27], [8.867, 2.793, 8.112], [5.855, 10.573, 15.362], [2.251, 5.004, 8.985], [7.91, 5.144, 8.435], [10.226, 5.88, 10.962], [3.472, 9.816, 8.466], [10.125, 9.213, 9.975], [2.223, 3.128, 19.928], [3.298, 8.148, 19.901], [1.652, 10.008, 25.449], [5.844, 4.433, 19.521], [9.202, 3.4, 17.539], [8.493, 4.729, 19.966], [6.128, 8.258, 19.773], [6.894, 6.51, 25.452], [3.412, 9.932, 21.763], [5.123, 5.256, 16.749], [1.966, 8.258, 23.632], [9.71, 10.013, 25.399], [9.706, 6.517, 25.406], [3.086, 9.817, 15.529], [0.624, 6.497, 21.598], [5.747, 1.26, 25.02], [4.497, 4.768, 23.439], [8.339, 6.514, 23.93], [8.613, 6.563, 21.765], [4.758, 8.257, 21.327], [4.496, 1.261, 23.434], [7.222, 4.762, 23.636], [7.312, 6.513, 19.954], [7.221, 1.262, 23.636], [3.33, 6.494, 21.832], [4.452, 6.52, 25.397], [6.546, 2.929, 17.324], [9.527, 3.424, 14.601], [5.751, 4.762, 25.023], [4.722, 1.225, 21.362], [7.221, 8.262, 23.638], [4.675, 4.75, 21.352], [1.97, 1.26, 23.632], [9.749, 1.262, 23.446], [9.708, 3.012, 25.4], [6.895, 10.012, 25.452], [1.967, 4.764, 23.626], [3.084, 10.01, 23.916], [4.454, 10.013, 25.389], [10.034, 1.136, 21.281], [2.07, 6.557, 20.224], [0.504, 1.26, 25.027], [9.748, 4.764, 23.447], [5.746, 8.261, 25.024], [7.344, 6.319, 18.055], [0.505, 4.761, 25.027], [0.742, 8.154, 19.568], [0.502, 8.259, 25.03], [0.45, 0.574, 19.424], [1.651, 6.507, 25.45], [0.722, 9.932, 21.56], [1.651, 3.014, 25.443], [3.415, 3.008, 18.135], [3.314, 3.164, 21.769], [7.259, 3.044, 20.242], [3.087, 6.512, 23.918], [8.337, 10.012, 23.928], [4.454, 3.013, 25.388], [9.935, 4.734, 21.332], [6.895, 3.012, 25.447], [5.844, 6.402, 21.415], [8.822, 1.766, 19.611], [8.339, 3.012, 23.926], [9.968, 8.259, 21.321], [3.086, 3.013, 23.914], [5.864, 3.059, 21.696], [8.602, 2.968, 21.829], [9.749, 8.259, 23.446], [8.68, 8.121, 19.69], [9.773, 8.173, 17.87], [7.147, 9.966, 19.768], [4.496, 8.26, 23.436], [3.275, 4.93, 19.832], [1.275, 1.145, 16.078], [1.316, 4.252, 16.388], [4.494, 9.674, 16.911], [8.841, 10.19, 18.116], [5.059, 3.928, 17.795], [5.042, 7.872, 16.652], [0.583, 2.941, 21.193], [0.677, 9.236, 16.998], [7.679, 10.163, 16.334], [3.106, 10.234, 18.167], [6.284, 10.175, 17.838], [3.813, 3.111, 15.718], [9.857, 1.451, 18.123], [7.134, 2.131, 14.63], [0.915, 1.105, 11.457], [5.876, 10.008, 21.466], [0.158, 5.073, 12.422], [9.021, 5.326, 14.042], [8.855, 1.395, 16.27], [9.337, 1.61, 14.112], [8.614, 10.07, 21.507], [0.119, 4.583, 17.746], [9.586, 7.227, 14.214], [6.2, 1.338, 19.873], [0.952, 2.666, 18.276], [10.234, 6.295, 17.402], [8.518, 1.803, 12.537], [2.158, 9.936, 19.906], [7.861, 5.034, 15.683], [7.89, 3.189, 16.153], [6.561, 6.708, 16.286], [4.661, 1.975, 13.614], [2.203, 2.698, 16.682], [7.56, 5.003, 12.795], [2.459, 3.651, 13.644]]}, "run_times": ["melt and quench of 2 cells with the learned potential PET-MAD, 64 runs (180 atoms): 2,502 to 6,397 s each on 4 vCPUs (AMD EPYC, Intel Xeon).", "r²SCAN relaxation, 127 runs (180 atoms): 124 to 801 s each on 16 vCPUs (AMD EPYC, Intel Xeon).", "HSE06 single point, 4 runs (180 atoms): 538 to 1,555 s each on 16 vCPUs (AMD EPYC, Intel Xeon)."]}